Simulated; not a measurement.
{"film": "amorphous Ga–Zn oxide (Ga:Zn = 1:1)", "defect": "an oxygen vacancy", "method": "Plane-wave PAW DFT in VASP 6.6.1, with the potentials In_d, Ga_d_GW, Zn, O and H, at 450 eV, in a periodic amorphous cell of about 72 metal atoms, made self-consistent at the one k-point (¼, ¼, ¼). Each run begins with a rough one in PBEsol, which in a charged cell gives a BRMIX warning, as it starts from neutral atoms. Every run is a single point at a structure that r²SCAN relaxed in our DFT code, in a cell that a learned potential had quenched. A defect's structure is a minimum from a search about one site. It needn't be the lowest there, nor its charge the stable one. The cell has one defect for about 100 O, and a uniform background cancels any charge. Its O are matched to the perfect film's by the least movement, which also names any vacant site, and a distance from the defect is from the nearest of that site and its H. The O K edge is the absorption of X-rays by one O's 1s electron, in the dipole approximation, as the mean of three polarisations. The cell is made self-consistent, without spin, with a whole 1s electron or half of one taken from that O and from the cell, in the meta-GGA r²SCAN or LAK. With that density held, the empty levels are found at four special k-points. A line's energy is its level, plus the cost in total energy of the whole hole in the same functional, plus one constant for each method, which puts crystalline ZnO's highest peak at 537.6 eV, the median of seven published spectra, which span 1.1 eV. Lines are Gaussians, 1 eV wide at half height, and there are no vibrations or excitations of a second electron. Everything is for 528 to 548 eV. The edge is where the cross-section first reaches 0.25 Mb, the mean energy is weighted by it, and a peak is a maximum that stands out by 3% of the highest. An initial-state shift is the depth of r²SCAN's 1s level with no hole, less the mean in the perfect cell. For that, the levels of the half of the atoms that lie furthest from the defect are aligned with the perfect cell's. The O is the hydroxyl's, or at a vacancy the one within 4 Å whose level the vacancy changes most, up or down. It's compared with the O at the same site of the perfect film. A film's spectrum would be the mean over all its O. The initial-state shifts aren't corrected for the charged defect's periodic images or background. In, Ga and Zn count as bonded to O within 2.65, 2.35 and 2.5 Å, and to H within 2.45, 2.2 and 2.25, and H to O within 1.3.", "film's_making": "The film is modelled by 8 cubic, periodic and stoichiometric cells of 162 atoms, with no surface and no hydrogen of their own. A learned potential cooled each from a melt, at 10 K/ps from 1,900 to 700 K, at no pressure. r²SCAN relaxed the cells to zero pressure, though a cube keeps a shear stress of about 1 GPa, and aged them: it put a vacancy (neutral, and +2) or a proton at each O, or a hydride beside each metal atom, relaxed, undid that and relaxed again, and kept any form that was over 0.04 eV lower with no O–O or metal–metal bond. A wider search can still find lower ones. A sputtered or ALD film isn't made so, and its structure may differ.", "known_errors": "At three sites in r²SCAN with a whole hole, a 3×3×3 mesh in place of the four k-points changed the cross-section by 1% on average, and moved the edge and peaks by at most 0.1 eV, though a faint peak can come or go. No larger cell was tried, and no second code has repeated a spectrum.", "lab_check": "Six measured peaks of crystalline β-Ga₂O₃, In₂O₃ and Mg(OH)₂ were compared with our nearest ones. On the scale that we had fixed beforehand, from the highest peaks of ZnO and MgO, r²SCAN's with a whole hole were 1.0 eV off on average, or 30% of the peaks' spacing, which misses our bar of 15%. That matched different peaks of MgO, so after seeing the spectra we set the scale here on ZnO alone. On it the miss is 0.5 eV (15%) with a whole hole in either functional, which is no fresh test. Half a hole does as well on the oxides, but gives no separate first peak in the hydroxide. The heights weren't checked, and we found no measured spectrum of a film like these or of a defect.", "series": "O K edges: oxygen vacancies in amorphous Ga–Zn oxide (Ga:Zn = 1:1)", "cell": {"name": "cell 5, site 79", "atoms_with_no_defect": "Ga36 Zn36 O90", "side_Å": 12.7, "film's_density_g/cm³": 5.17}, "charge": "+2", "metals_about_the_vacant_site_in_the_perfect_film": "Ga2Zn", "atoms_within_4_Å_of_the_defect_or_described_below,_by_their_numbers_in_this_cell,_xyz_in_Å": "the vacant site: 0.00 0.00 0.00; O 85: -0.90 0.46 -1.27; Ga 22: -1.25 -1.26 -0.92; O 78: -0.43 0.70 1.87; Ga 16: 0.28 -0.97 1.83; Zn 67: -1.40 1.55 0.31; Ga 32: 0.66 1.44 -1.52; O 146: -0.14 -2.21 0.52; O 83: 2.07 0.70 -0.66; O 144: -0.04 2.78 -0.37; O 142: -0.14 -2.08 -2.16; O 72: 2.04 -1.25 2.07; Ga 20: 0.95 -2.92 -0.89; Zn 64: 2.69 1.50 0.96; O 104: -2.75 -1.71 -0.10; O 132: -3.22 1.27 0.40; Zn 57: 3.26 -0.69 -1.36; Ga 34: 0.39 1.61 3.28; O 148: 2.66 -2.44 -0.72; O 140: 0.42 1.95 -3.28; O 82: -0.47 -1.85 3.34; Zn 48: -3.74 -0.49 0.99; O 145: 1.90 2.31 2.54", "about_this_form": ["A wider search in r²SCAN has since found a lower form at this site and charge.", "The film doesn't go back once this defect is undone, so its changes include a lasting rearrangement."], "O": "atom 83", "is": "the most changed O within 4 Å", "neighbours_(and_how_many_O_each_metal_has)": "Ga at 1.81 Å (4 O), Zn at 1.91 Å (4 O), Zn at 1.96 Å (4 O)", "from_the_defect_Å": 2.28, "in_the_perfect_film": "Ga at 1.88 Å (4 O), Ga at 1.88 Å (4 O), Ga at 1.97 Å (5 O)", "moved_from_there_Å": 1.79, "initial-state_shift_in_r²SCAN_eV": -0.31, "of_which_the_change_from_the_perfect_film_eV": -0.97, "absorption_in_the_perfect_film": {"cross-section_in_Mb_at_every_0.5_eV_from_528_eV": {"r²SCAN, whole hole": "0.00 0.00 0.00 0.00 0.00 0.00 0.00 0.01 0.04 0.11 0.26 0.57 0.91 1.19 1.41 1.48 1.29 1.11 0.94 0.74 0.66 0.66 0.65 0.54 0.41 0.40 0.42 0.40 0.38 0.36 0.34 0.36 0.39 0.37 0.35 0.37 0.39 0.37 0.31 0.28 0.28", "r²SCAN, half a hole": "0.00 0.00 0.00 0.00 0.00 0.00 0.00 0.01 0.05 0.13 0.26 0.42 0.58 0.79 1.11 1.36 1.44 1.51 1.35 1.13 1.01 1.00 0.94 0.72 0.56 0.54 0.54 0.52 0.48 0.45 0.44 0.46 0.44 0.42 0.44 0.47 0.44 0.38 0.34 0.33 0.33", "LAK, whole hole": "0.00 0.00 0.00 0.00 0.00 0.00 0.00 0.01 0.05 0.12 0.29 0.60 0.90 1.18 1.44 1.45 1.23 1.05 0.88 0.72 0.63 0.59 0.59 0.50 0.40 0.40 0.43 0.40 0.38 0.36 0.34 0.36 0.38 0.36 0.34 0.36 0.37 0.35 0.29 0.27 0.28"}, "peaks_in_eV_(and_Mb)": {"r²SCAN, whole hole": "535.3 (1.49), 546.0 (0.39)", "r²SCAN, half a hole": "536.4 (1.51), 545.5 (0.47)", "LAK, whole hole": "535.2 (1.49)"}, "edge_eV": {"r²SCAN, whole hole": 532.97, "r²SCAN, half a hole": 532.97, "LAK, whole hole": 532.91}, "mean_energy_eV": {"r²SCAN, whole hole": 538.55, "r²SCAN, half a hole": 538.98, "LAK, whole hole": 538.5}}, "absorption_with_the_defect": {"cross-section_in_Mb_at_every_0.5_eV_from_528_eV": {"r²SCAN, whole hole": "0.00 0.00 0.00 0.00 0.00 0.01 0.04 0.12 0.25 0.45 0.65 0.75 0.76 0.78 0.94 1.07 1.10 1.03 0.83 0.68 0.65 0.62 0.54 0.49 0.49 0.48 0.44 0.43 0.45 0.46 0.45 0.42 0.40 0.38 0.37 0.37 0.36 0.36 0.38 0.39 0.37", "r²SCAN, half a hole": "0.00 0.00 0.00 0.00 0.00 0.02 0.06 0.14 0.26 0.40 0.53 0.60 0.62 0.71 0.89 1.07 1.24 1.26 1.06 0.91 0.86 0.80 0.71 0.67 0.65 0.57 0.53 0.56 0.59 0.60 0.57 0.55 0.50 0.46 0.43 0.41 0.41 0.43 0.45 0.43 0.38", "LAK, whole hole": "0.00 0.00 0.00 0.00 0.00 0.02 0.07 0.15 0.29 0.49 0.67 0.74 0.75 0.80 0.97 1.07 1.07 0.96 0.75 0.65 0.64 0.58 0.51 0.46 0.46 0.46 0.41 0.40 0.42 0.44 0.43 0.41 0.39 0.37 0.37 0.37 0.36 0.36 0.38 0.38 0.35"}, "peaks_in_eV_(and_Mb)": {"r²SCAN, whole hole": "535.9 (1.10), 542.7 (0.46)", "r²SCAN, half a hole": "536.3 (1.28), 542.3 (0.60), 547.0 (0.45)", "LAK, whole hole": "535.7 (1.08), 542.7 (0.44)"}, "edge_eV": {"r²SCAN, whole hole": 531.99, "r²SCAN, half a hole": 531.97, "LAK, whole hole": 531.87}, "mean_energy_eV": {"r²SCAN, whole hole": 538.67, "r²SCAN, half a hole": 539.03, "LAK, whole hole": 538.57}}, "change_from_the_perfect_film_eV": {"edge": {"r²SCAN, whole hole": -0.98, "r²SCAN, half a hole": -0.99, "LAK, whole hole": -1.04}, "mean energy": {"r²SCAN, whole hole": 0.12, "r²SCAN, half a hole": 0.05, "LAK, whole hole": 0.07}}, "run_times": ["r²SCAN ground state, with core levels and field gradients, in VASP, 2 runs (161 to 162 atoms): 548 to 818 s each on 16 vCPUs (AMD EPYC).", "r²SCAN single point with a core hole, and its absorption at that density, in VASP, 2 runs (161 to 162 atoms): 1,787 to 1,873 s each on 16 vCPUs (AMD EPYC, Intel Xeon).", "r²SCAN single point with half a core hole, and its absorption at that density, in VASP, 2 runs (161 to 162 atoms): 1,527 to 1,816 s each on 16 vCPUs (Intel Xeon).", "LAK single point with a core hole, and its absorption at that density, in VASP, 2 runs (161 to 162 atoms): 1,205 to 2,179 s each on 16 vCPUs (AMD EPYC).", "LAK ground state, with core levels and field gradients, in VASP, 2 runs (161 to 162 atoms): 539 to 601 s each on 16 vCPUs (AMD EPYC, Intel Xeon)."]}